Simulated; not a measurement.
{"formula": "YbF3", "space_group": "Pnma", "property": "lattice thermal conductivity", "of": {"temperature_K": 600}, "method": {"name": "the phonons' Boltzmann equation with three-phonon, four-phonon and isotope scattering but none by spins, and wave-like tunnelling between branches, on forces from r²SCAN", "program": "The DFT code, phono3py 4.13 and FourPhonon 1.3, with our own scripts for the force constants", "known_error": "In our test of r²SCAN near 300 K on 7 crystals with such strongly damped phonons, it was typically a factor of 1.4 from the measured value, and mostly too low. None of those was a metal or a magnet, or held hydrogen."}, "notes": ["The conductivity is a mean over directions, for the perfect lattice as it is at 0 K, whether or not that survives to this temperature.", "The force constants were fitted to the forces in 86 randomly displaced supercells, with Born charges found by perturbation theory with PBEsol+U, on the crystal as relaxed in that, with a U of 5.4 eV on Yb.", "The forces are those of the ferromagnetic state that was calculated, at 0 K. Heat that the spins carry is left out, and so is their scattering of phonons. That scattering would lower the lattice's part, above all where the spins are disordered. In our test at 300 K, MnF₂, MnO and MnTe, and NiO and Fe₂O₃ with a U, came out at 0.7 to 1.4 times their measured conductivities, but Cr₂O₃ at 3.4 times.", "The strongest bonds set the cubic forces' share, which says little of a loosely held atom.", "The carriers' medians are weighted by the heat that each mode carries, and that of the free path needn't be the product of the other two. These medians follow whichever modes still carry the heat, so more scattering can raise them.", "Branches are counted from the lowest at each wavevector.", "The phonons' mesh has 441 wavevectors, and a listed mode's share of the heat is that of all its equivalent wavevectors together. The modes nearest Γ also stand for the longer waves that the mesh misses, so their shares, and those of the lowest frequencies, depend on the mesh.", "Tunnelling between branches is in the conductivity, and is left out of the shares of the heat and of the medians.", "The heat capacity and the diffusivity too are the vibrations' alone.", "Wavevectors q are in the reciprocal axes of the conventional cell.", "The values leave out spin–orbit coupling.", "The remaining notes are on the crystal's structure and ground state.", "r²SCAN binds trivalent Yb too weakly, by about 0.6 eV for each Yb atom beyond its usual error, and divalent YbCl₂ by 0.4, in our tests against measurement. It also puts Yb's filled 4f levels too high, which narrows the gap of a compound of divalent Yb or closes it.", "Beside the open 4f shell of trivalent Ce, Eu or Yb, the gap in r²SCAN usually opens at the 4f levels, and was 4 to 8 times too narrow in our tests on five oxides.", "With spin–orbit coupling a gap in r²SCAN is usually too narrow, so it needn't be nearer the real one than the gap without.", "r²SCAN can choose the wrong magnetic order, or give one to a crystal that really has none."], "caution": "Some of these results are doubtful; see the notes after them.", "values": {"conductivity_W_per_m_K": 2.3, "conductivity_by_axis_W_per_m_K": {"a": 2.7, "b": 2.5, "c": 1.7}, "isotopically_pure_conductivity_W_per_m_K": 2.3, "conductivity_in_100_nm_grains_W_per_m_K": 2.1, "conductivity_by_axis_within_one_100_nm_grain_W_per_m_K": {"a": 2.4, "b": 2.3, "c": 1.6}, "frequency_below_which_heat_is_carried_in_100_nm_grains_cm-1": {"50%": 63, "90%": 201}, "percent_of_heat_by_the_lowest_three_branches_in_100_nm_grains": 64, "lattice_thermal_diffusivity_mm2_per_s": 0.68, "isochoric_heat_capacity_MJ_per_m3_K": 3.37, "heat_carriers": {"median_free_path_nm": 7.6, "median_speed_km_per_s": 2.5, "median_lifetime_ps": 2.6, "percent_of_heat_capacity_that_carries_half_the_heat": 1.2}, "frequency_below_which_heat_is_carried_cm-1": {"50%": 56, "90%": 184}, "percent_of_heat_by_frequency_cm-1": {"0 to 50": 40, "50 to 100": 37, "100 to 150": 11, "150 to 200": 4, "200 to 250": 3, "250 to 300": 2, "over 300": 3}, "percent_of_heat_by_branch": {"1": 27, "2": 20, "3": 21, "4": 5, "5": 3, "6": 2, "7 to 48": 22}, "modes_that_carry_the_most_heat": [{"branch": 3, "at": "q = (1/7, 0, 0)", "equivalent_wavevectors": 2, "frequency_cm-1": 39, "speed_km_per_s": 4.9, "lifetime_ps": 13, "percent_of_heat": 3.5}, {"branch": 3, "at": "q = (1/7, 1/7, 0)", "equivalent_wavevectors": 4, "frequency_cm-1": 53, "speed_km_per_s": 4.8, "lifetime_ps": 5.6, "percent_of_heat": 2.3}, {"branch": 1, "at": "q = (1/7, 0, 1/9)", "equivalent_wavevectors": 4, "frequency_cm-1": 16, "speed_km_per_s": 2.5, "lifetime_ps": 18, "percent_of_heat": 2.1}, {"branch": 3, "at": "q = (1/7, 1/7, 1/9)", "equivalent_wavevectors": 8, "frequency_cm-1": 63, "speed_km_per_s": 4.4, "lifetime_ps": 3.3, "percent_of_heat": 2.1}, {"branch": 1, "at": "q = (1/7, 1/7, 1/9)", "equivalent_wavevectors": 8, "frequency_cm-1": 24, "speed_km_per_s": 2.6, "lifetime_ps": 9.4, "percent_of_heat": 2.0}, {"branch": 2, "at": "q = (0, 1/7, 0)", "equivalent_wavevectors": 2, "frequency_cm-1": 19, "speed_km_per_s": 2.7, "lifetime_ps": 27, "percent_of_heat": 1.8}, {"branch": 3, "at": "q = (0, 1/7, 1/9)", "equivalent_wavevectors": 4, "frequency_cm-1": 46, "speed_km_per_s": 4.5, "lifetime_ps": 4.7, "percent_of_heat": 1.8}, {"branch": 3, "at": "q = (1/7, 0, 1/9)", "equivalent_wavevectors": 4, "frequency_cm-1": 55, "speed_km_per_s": 4.6, "lifetime_ps": 4.4, "percent_of_heat": 1.8}], "heat_capacity_weighted_anharmonic_linewidth_percent_of_frequency": 7.1, "cubic_forces_at_classical_thermal_displacements_percent_of_harmonic": 23, "four_phonon_percent_of_heat_carrying_phonons_scattering": 9, "tunnelling_percent_of_conductivity": 25}, "structure": {"cell": {"a": 6.062, "b": 6.785, "c": 4.598}, "sites": [["Yb", "4c", 0.1337, 0.25, 0.0445], ["F", "4c", 0.4697, 0.25, 0.8806], ["F", "8d", 0.1639, 0.5632, 0.8544]], "relaxed_in": "r²SCAN", "starting_structure": "a measured one from the Crystallography Open Database"}, "ground_state": {"method": "r²SCAN", "program": "dft", "energy_above_hull_meV_per_atom": 0, "magnetic_order": "ferromagnetic"}, "notes_on_the_results": {"notes": ["The conductivity would be 8% higher without four-phonon scattering, and unchanged in the relaxation-time approximation.", "Our own correction for the longest sound waves, which phono3py's mesh samples poorly, gives 10% of the conductivity.", "The grains' walls are taken to scatter every phonon. The conductivity in grains includes 0.58 W/(m K) of tunnelling, which was calculated again with the walls' scattering added to the modes' widths. The values by axis within one grain include tunnelling.", "Tunnelling isn't calculated again for the mean values without four-phonon scattering and with one isotope of each element, but is held at 0.58 W/(m K).", "By the fitted force constants, the lowest optical mode at Γ is 86 cm⁻¹, moving the atoms mostly along c, with 98% of its kinetic energy on Yb; and the lowest mode of the waves that double the cell, at q = (1/2, 0, 1/2), is 49 cm⁻¹, with 86% of its kinetic energy on Yb and 14% on F. A mode can be low because its atoms are heavy, so these shares needn't show which atom is held most loosely.", "At 600 K its phonons are strongly damped. Heat then also shifts their frequencies, which is left out, and can change the value by a third or more.", "The fitted force constants give no imaginary phonon.", "Its harmonic spectrum, by frozen waves, isn't settled, since shifts of the atoms by about 0.003 Å changed the energy or the moments by more than harmonic forces allow. So its stability isn't known, and the same may have spoilt the numbers here."]}, "run_times": {"this_property": ["Drawing of randomly displaced supercells: 2 s on 4 vCPUs (AMD EPYC).", "r²SCAN single point, 90 runs (spin-polarised): from 37 s (48 atoms, 12 k-points) to 8.4 min (80 atoms, 3×3×3 k-mesh) on 16 vCPUs (AMD EPYC), summing to 3.2 h.", "PBEsol+U single point, 6 runs (16 atoms, spin-polarised): from 14 s (24 k-points, light settings) to 4.6 min (48 k-points) on 4 vCPUs (AMD EPYC), summing to 6.5 min.", "PBEsol+U search for the lowest filling of the orbitals, 3 runs (16 atoms, 16 k-points, spin-polarised, light settings): 99 s to 8.0 min each on 4 vCPUs (AMD EPYC), summing to 14 min.", "PBEsol+U relaxation, 3 runs (16 atoms, 48 k-points, spin-polarised): from 3.7 min (3 steps) to 22 min (10 steps) on 4 vCPUs (AMD EPYC), summing to 34 min.", "PBEsol+U relaxation (16 atoms, 192 k-points, spin-polarised, 2 steps): 3.7 min on 16 vCPUs (AMD EPYC).", "PBEsol+U single point with band energies (16 atoms, 192 k-points, bands at 87 k-points, spin-polarised): 29 s on 16 vCPUs (AMD EPYC).", "PBEsol+U single point with band energies, 2 runs (16 atoms, 192 k-points, spin-polarised): 80 s (bands at 7 k-points) and 93 s (bands at 16 k-points) on 4 vCPUs (AMD EPYC).", "PBEsol+U DFPT permittivity and Born charges with their ground state (16 atoms, 72 k-points, 96-point k-mesh for the field's response in a reduced basis, spin-polarised): 3.8 min on 16 vCPUs (AMD EPYC).", "phono3py and FourPhonon, phonon Boltzmann transport with three-phonon scattering and randomly sampled four-phonon processes, after a fit of force constants to given forces (16 atoms, 441 three-phonon q-points): 3.4 min on 16 vCPUs (AMD EPYC).", "Together these used 58 vCPU-hours."]}}